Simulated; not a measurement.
{"formula": "CaGaO(BO3)", "space_group": "Ccc2", "property": "point defect", "of": {"defect": "Ga on Ca's site"}, "method": {"name": "DD-RSH-CAM supercell at one k-point, with the atoms held where r²SCAN left them after a search in PBEsol, and corrected for its size", "program": "VASP 6.6.1, with our DFT code for the band gap and the permittivities, and pydefect 0.10.1 for the correction"}, "notes": ["Charges from +1 to −1 were calculated, in a supercell of 84 atoms whose images lie 10.2 Å apart. There, at one mean-value k-point, away from Γ, VASP relaxed eleven defect structures with PBEsol, and then, with r²SCAN, the best at each charge that the defect held. A relaxation stops, often at its first step in the second functional, once it is predicted to gain under 4 meV more in the first or 8 meV in the second, and that gain is counted. One that runs out of steps may have up to 50 meV left. The size correction (after Kumagai and Oba) uses a static permittivity of 5.7 to 8.0 by axis.", "Only the nearest neighbours are listed, so longer bonds may be left out.", "In our tests on nine oxides of Zn, Cd or main-group metals, DD-RSH-CAM's gap was always wider than the measured one, by 0.7 eV on average. So this gap may be too wide, and levels may lie nearer one edge or both than is given.", "The remaining notes are on the crystal's structure and ground state.", "The gap in r²SCAN is typically 20 to 30% too narrow, by our tests."], "structure": {"cell": {"a": 8.302, "b": 15.485, "c": 5.846}, "sites": [["Ca", "8d", 0.1421, 0.0909, 0], ["Ga", "8d", 0.0178, 0.2941, 0.2731], ["B", "8d", 0.24, 0.3917, 0.5401], ["O", "8d", 0.0368, 0.2288, 0.0182], ["O", "8d", 0.129, 0.0569, 0.5735], ["O", "8d", 0.1528, 0.3701, 0.7333], ["O", "8d", 0.1971, 0.3641, 0.3229]], "relaxed_in": "r²SCAN", "starting_structure": "a measured one from the Crystallography Open Database"}, "values": {"host_band_gap_eV": 8.35, "stable_charges": [1, -1], "transition_levels": [{"charges": "+1/-1", "above_valence_band_eV": 5.86, "below_conduction_band_eV": 2.48}]}, "ground_state": {"method": "r²SCAN", "program": "our DFT code", "energy_above_hull_meV_per_atom": 10, "magnetic_order": "none"}, "notes_on_the_results": {"notes": ["VASP then ran DD-RSH-CAM on three of the defect's structures and on the perfect cell, with the atoms held. Those are the states that were stable in r²SCAN or might become so, and the hybrid hasn't tested any other charge. The valence-band top is the perfect cell's highest level, moved by r²SCAN's step from its k-point to the true top, and the gap of 8.3 eV is DD-RSH-CAM's by our DFT code. DD-RSH-CAM's share of exact exchange falls from 100% at short range to 37% at long range, which is the inverse of the crystal's electronic permittivity, and is half way between at 0.3 Å.", "As the Fermi level rises through the gap, the defect's charge goes from +1 to −1. (+1/−1) lies 5.86 eV above the valence-band top and 2.48 eV below the conduction-band bottom. It takes more than one electron at once (negative U), and there the charge 0 lies 0.37 eV higher.", "Counting from the valence-band top, the study from r²SCAN's energies, in HSE06's gap of 5.9 eV, has (+1/−1) at 4.16 eV. That puts (+1/−1) 1.70 eV below HSE06's conduction-band bottom.", "At a charge of +1, it has 6 O at 1.93 to 2.35 Å, where Ca had 6 O at 2.31 to 2.55 Å. At a charge of −1, it has 4 O at 2.23 to 2.70 Å, where Ca had 6 O at 2.31 to 2.55 Å (of which 2 O are now 2.73 to 3.20 Å away)."], "on_the_method": {"known_error": "This sort of defect wasn't checked systematically, but donors' levels deeper than 0.1 eV were 0.4 eV from measured ones on average, and anion vacancies' 0.2 eV."}}, "run_times": {"this_property": ["Our DFT code, r²SCAN DFPT permittivity and Born charges with their ground state (28 atoms, 24 k-points, further k-points of its own for the field's response): 76 s on 4 vCPUs (Intel Xeon 6975P-C).", "Our DFT code, RPA@r²SCAN dielectric matrix at one q-point with its ground state (28 atoms, 2 k-points, 1,568 empty bands, 150 eV screening cutoff): 47 s on 16 vCPUs (AMD EPYC).", "Our DFT code, DD-RSH-CAM single point (28 atoms, 24 k-points): 2.1 min on 16 vCPUs (AMD EPYC).", "Our DFT code, DD-RSH-CAM's screened stand-in single point with band energies (28 atoms, 24 k-points, bands at 1 k-point): 2.5 min on 16 vCPUs (AMD EPYC).", "Our DFT code, r²SCAN single point (28 atoms, 24 k-points): 9 s on 4 vCPUs (Intel Xeon 6975P-C).", "Our DFT code, HSE06 single point with band energies (28 atoms, 24 k-points, bands at 1 k-point): 1.7 min on 16 vCPUs (AMD EPYC).", "Our DFT code, r²SCAN single point with band energies (28 atoms, 48 k-points, bands at 4 k-points): 30 s on 4 vCPUs (AMD EPYC).", "Our DFT code, r²SCAN DFPT Γ-point phonons, permittivity and Born charges with their ground state (28 atoms, 24 k-points, further k-points of its own for the field's response): 82 s on 16 vCPUs (AMD EPYC).", "pydefect, finite-size charge corrections, 12 runs: 2 to 3 s each on 4 vCPUs, summing to 31 s.", "Its runs, timed or not, include those on the perfect crystal, and the semilocal search for the defect's structures."]}}